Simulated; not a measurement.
{"formula": "CrTe2", "space_group": "P-3m1", "property": "relaxed structure and ground state", "method": {"name": "optB88-vdW", "program": "VASP 6.6.1", "in_general": "The crystal is relaxed with density functional theory in VASP, a plane-wave PAW code, using optB88-vdW, a nonlocal van der Waals functional, with spin. DFT starts from a learned potential's guess (PET-MAD or PET-OMat) where that lies near the starting structure, and from the starting structure too where the guess goes far. A few collinear magnetic orders are tried wherever a moment survives, and the relaxation keeps the starting symmetry unless such an order lowers it. All this is at 0 K, for perfectly ordered crystals, without zero-point energy, spin–orbit coupling or a Hubbard U. VASP gives the energies, forces and stresses, and our own optimiser moves the atoms and the cell, with the stress corrected for the finite cutoff.", "caveats": ["This functional's exchange is a GGA's, which makes a magnetic insulator's gap far too narrow, or closes it. In our test rev-vdW-DF2 gave NiCl₂ 1.0 eV, where HSE06 gave 4.2.", "The ground state's runs didn't search the filling of the open d or f shell, so a state of lower energy, perhaps with a gap, may have been missed."]}, "notes": ["This functional's exchange is a GGA's, which makes a magnetic insulator's gap far too narrow, or closes it. In our test rev-vdW-DF2 gave NiCl₂ 1.0 eV, where HSE06 gave 4.2."], "structure": {"cell": {"a": 3.839, "c": 6.147}, "sites": [["Cr", "1a", 0, 0, 0], ["Te", "2d", "1/3", "2/3", 0.2526]], "relaxed_in": "optB88-vdW", "starting_structure": "a calculated one from the Materials Project", "before_relaxation": {"space_group": "P-3m1", "cell": {"a": 3.863, "c": 6.2}, "sites": [["Cr", "1a", 0, 0, 0], ["Te", "2d", "1/3", "2/3", 0.2479]]}}, "values": {"volume_Å3_per_atom": 26.15, "density_g_per_cm3": 6.5, "formation_energy_eV_per_atom": -0.193, "band_gap_eV": 0.0, "magnetic_order": "ferromagnetic", "net_spin_moment_μB_per_formula_unit": 2.47, "largest_atomic_spin_moment_μB": 2.72}, "notes_on_the_results": {"notes": ["Relaxed CrTe₂: space group P-3m1, 3 atoms in the primitive cell, 26.15 Å³ per atom, 6.50 g/cm³", "Neighbours: Cr has 6 Te at 2.71 Å [CrTe₆ octahedron]. Te has 3 Cr at 2.71 Å. The shortest Cr–Cr distance is 3.84 Å.", "The strongest bonds, judged by their lengths, form layers, and the shortest contact between those is Te–Te at 3.76 Å.", "Formation energy: −0.193 eV per atom, from antiferromagnetic bcc Cr (space group Im-3m) and trigonal Te (space group P3_121).", "Magnetism: ferromagnetic, with a net moment of 2.47 μB per formula unit (μ₀M = 0.366 T). The moments within atomic spheres, whose radii are about 0.4 of each atom's shortest bond and so grow with it, are Cr 2.72, Te −0.15 μB.", "This is the lowest state found from eight collinear starts. On the structure relaxed from parallel spins, rougher runs with fewer k-points give the states these energies in meV per Cr, by the share of Cr–Cr pairs that are opposed: parallel, 0; none at 3.82 Å, half at 6.18 Å and none at 6.62 Å, +9.5; none at 3.82 Å, all at 6.18 Å and none at 6.62 Å, +16.8; 2/3 at 3.82 Å, none at 6.18 Å and 1/3 at 6.62 Å, +67. With each relaxed and with the full k-points, the best other state of short period lies 15.2 meV per Cr higher. An order that turns over less often, as with two layers up and two down, or unevenly, as with one spin in four, lies closer to parallel spins, at +5.7 meV per Cr with the full k-points, but isn't counted as the best other state. The list leaves out further states, from +69 up.", "Band gap (optB88-vdW): none, so it is a metal. The density of states at the Fermi level, averaged over about 0.1 eV, is 0.52 per eV per atom. Its spin polarisation is 44%, in favour of the majority spin."]}, "run_times": {"this_calculation": ["VASP, optB88-vdW single point, 12 runs (light settings): from 28 s (3 atoms, 375 k-points, spin-polarised) to 5.1 min (12 atoms, 144 k-points, spin-polarised) on 16 vCPUs (AMD EPYC), summing to 24 min.", "The learned potential PET-OMat, finite-difference Hessian to precondition DFT's relaxation, 7 runs: from 8 s (3 atoms) to 10 s (6 atoms) on 4 vCPUs (AMD EPYC), summing to 66 s.", "VASP, optB88-vdW relaxation, 7 runs (spin-polarised): from 3.3 min (3 atoms, 288 k-points, 4 steps) to 16 min (12 atoms, 441 k-points, 3 steps) on 16 vCPUs, summing to 54 min.", "VASP, optB88-vdW single point with band energies (3 atoms, 1,764 k-points, bands at 190 k-points, spin-polarised): 2.7 min on 16 vCPUs (Intel Xeon).", "Together these used 22 vCPU-hours."]}}